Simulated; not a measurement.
{"formula": "BaSr2InN", "space_group": "P4/mmm", "property": "relaxed structure and formation energy", "method": {"name": "r²SCAN+rVV10", "program": "dft", "known_error": "On compounds with a large volume per atom in our tests, it missed measured formation enthalpies by 0.06 eV per atom and volumes by 1.7% on average. Its competing phases and elements may have used any of our builds. Put on one zero, their energies agreed within 0.13 meV per atom in nine of ten, but about one magnetic run in fifty ended in another state."}, "notes": ["A learned potential took the relaxation's first steps, and DFT finished it. No distortion of lower symmetry was looked for, except any that an order of spins or orbitals brings, so the crystal may be unstable against one.", "The hull is built from a list of measured and predicted phases of these elements, in the same method. Most of those were relaxed by a learned potential and then loosely by DFT, which in a few left the potential's cell as it was.", "The states at the Fermi level are averaged over about 0.1 eV.", "The formation energy is relative to bcc Ba, fcc Sr (ferromagnetic in r²SCAN+rVV10, unlike the real metal; the moments lower that metal by about 8 meV per Sr atom), fcc In and N₂ molecules.", "Our list of phases has no other structure of this formula, so none was compared.", "r²SCAN+rVV10 can give a metal moments that are too large, or that the real one lacks, and can choose the wrong order."], "caution": "Some of these results are doubtful; see the notes after them.", "structure": {"cell": {"a": 5.244, "c": 5.61}, "sites": [["Ba", "1a", 0, 0, 0], ["Sr", "2e", 0, 0.5, 0.5], ["In", "1c", 0.5, 0.5, 0], ["N", "1b", 0, 0, 0.5]], "relaxed_in": "r²SCAN+rVV10", "before_relaxation": {"source": "a calculated one from the Alexandria database", "space_group": "P4/mmm", "cell": {"a": 5.308, "c": 5.687}, "sites": [["Ba", "1a", 0, 0, 0], ["Sr", "2e", 0, 0.5, 0.5], ["In", "1c", 0.5, 0.5, 0], ["N", "1b", 0, 0, 0.5]]}}, "values": {"formation_energy_eV_per_atom": -0.596, "energy_above_hull_meV_per_atom": 76, "cohesive_energy_eV_per_atom": 3.31, "band_gap_eV": 0.0, "states_at_fermi_level_per_eV_per_atom": 0.46, "unenhanced_sommerfeld_coefficient_mJ_per_K2_per_mol_of_atoms": 1.09, "density_g_per_cm3": 4.75, "volume_Å3_per_atom": 30.86, "magnetic_order": "antiferromagnetic", "kind_of_order_is_decided_in_this_method": true, "net_moment_μB_per_formula_unit": 0.0, "dimensions_of_bonding": 3, "is_polar": false, "nearest_neighbours_Å": {"Sr–N": 2.62, "Ba–N": 2.81, "Ba–In": 3.71}, "neighbours": {"Ba": "2 N at 2.81 Å (180° apart) and 4 In at 3.71 Å", "Sr": "2 N at 2.62 Å (180° apart), 4 Sr at 3.71 Å, 4 Ba at 3.84 Å and 4 In at 3.84 Å", "In": "4 Ba at 3.71 Å and 8 Sr at 3.84 Å [cuboctahedron]", "N": "4 Sr at 2.62 Å and 2 Ba at 2.81 Å [NSr₄Ba₂ octahedron]"}, "lowest_mixture_of_other_formulas": [{"formula": "Sr2N", "space_group": "R-3m", "share_of_atoms": 0.6, "formation_energy_eV_per_atom": -0.724, "structure_is_from": "the Materials Project"}, {"formula": "BaIn", "space_group": "Cmcm", "share_of_atoms": 0.4, "formation_energy_eV_per_atom": -0.594, "structure_is_from": "the Materials Project"}], "energy_above_that_mixture_meV_per_atom": 76}, "notes_on_the_results": {"notes": ["In its magnetic order, a distortion strains the crystal by up to 0.8%, which is averaged out in the structure that is given."]}, "run_times": {"relaxation_and_ground_state": ["The learned potential PET-MAD, first guess at the structure, which DFT may not use (5 atoms): 10 s on 4 vCPUs (Intel Xeon).", "r²SCAN+rVV10 single point, 9 runs: from 5 s (5 atoms, 200 k-points, light settings) to 20 s (5 atoms, 588 k-points, spin-polarised) on 4 vCPUs (AMD EPYC), summing to 1.7 min.", "r²SCAN+rVV10 single point, 4 runs (10 atoms, spin-polarised): from 7 s (128 k-points, light settings) to 18 s (294 k-points) on 16 vCPUs (AMD EPYC), summing to 49 s.", "r²SCAN+rVV10 relaxation, 3 runs (spin-polarised, 4 steps): from 9 s (5 atoms, 250 k-points) to 23 s (10 atoms, 294 k-points) on 16 vCPUs (AMD EPYC), summing to 48 s.", "r²SCAN+rVV10 single point with band energies (10 atoms, 294 k-points, bands at 162 k-points, spin-polarised): 23 s on 16 vCPUs (AMD EPYC).", "Together these used 40 vCPU-minutes."]}}